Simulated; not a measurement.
{"formula": "HfVF6", "space_group": "Fm-3m", "property": "altermagnetism and spin splitting", "method": {"name": "r²SCAN+U (U = 1 eV on V)", "program": "dft", "known_error": "Its classing of a given order agreed with a second analysis for all 137 antiferromagnets in our tests, so it is as sure as the calculated order and structure."}, "notes": ["These values belong to the calculated collinear order, which may well not be the real one, and another order would have others.", "The values leave out spin–orbit coupling.", "The remaining notes are on the crystal's structure and ground state.", "In our tests on five chlorides and bromides, the gap in r²SCAN with a U was up to 1.5 eV too narrow. We have tested no fluoride, whose gap may be several eV too narrow.", "r²SCAN+U can choose the wrong magnetic order, or give one to a crystal that really has none."], "structure": {"cell": {"a": 8.143}, "sites": [["Hf", "4a", 0, 0, 0], ["V", "4b", 0.5, 0.5, 0.5], ["F", "24e", 0.2456, 0, 0]], "relaxed_in": "r²SCAN+U (U = 1 eV on V)", "starting_structure": "a measured one from the Crystallography Open Database"}, "values": {"is_altermagnet": false, "largest_spin_moment_within_a_sphere_μB": 2.27}, "ground_state": {"method": "r²SCAN+U", "program": "dft", "energy_above_hull_meV_per_atom": 0, "magnetic_order": "antiferromagnetic"}, "notes_on_the_results": {"notes": ["In the calculated order, spins are opposed in 2/3 of the V–V pairs at 5.76 Å and in none at 8.14 Å. The real crystal's pattern can be another.", "It isn't an altermagnet, since a translation takes one spin's atoms to the other's, which makes the two spins' bands the same at every k-point. None of the orders that were searched is one."]}}